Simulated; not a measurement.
{"formula": "Mg4TeSe2S", "space_group": "P-4m2", "property": "dielectric response", "method": {"name": "r²SCAN perturbation theory for the field, and r²SCAN+rVV10 finite displacements for the vibrations, at 0 K", "program": "dft", "known_error": "In our tests against measurements, in r²SCAN, electronic permittivities of main-group and closed-shell compounds were typically 4% too high (65 crystals), and static ones under 20 were 4% off (85, mostly measured at room temperature)."}, "notes": ["The indices and the reflectance, at normal incidence, hold well below the gap and above the vibrations, and the polarisability is by Clausius and Mossotti's relation. A single permittivity is a mean over directions, and the single index and the reflectance follow from the mean electronic permittivity. The principal indices are listed lowest first, and the birefringence is their spread.", "Tensors have x along a and y in the plane of a and b, and a Born tensor is that of the atom at its site's listed position, with a row for each direction of the field. An element's sites are numbered in the structure's order.", "The listed frequencies are harmonic, at Γ and transverse, with each degenerate set given once. Stability away from Γ wasn't calculated.", "The static permittivity is for a cell that keeps its shape, so it leaves out any part from a piezoelectric strain.", "The values leave out spin–orbit coupling.", "The remaining notes are on the crystal's structure and ground state.", "The gap in r²SCAN+rVV10 is typically 20 to 30% too narrow, by our tests."], "structure": {"cell": {"a": 4.259, "c": 11.794}, "sites": [["Mg", "2g", 0, 0.5, 0.1467], ["Mg", "2g", 0, 0.5, 0.6077], ["Te", "1a", 0, 0, 0], ["Se", "2f", 0.5, 0.5, 0.2702], ["S", "1d", 0, 0, 0.5]], "relaxed_in": "r²SCAN+rVV10", "starting_structure": "a calculated one, made by putting other elements into a structure from the Materials Project or the Crystallography Open Database and relaxing it with the learned potential PET-OMat"}, "values": {"static_permittivity": 6.83, "electronic_permittivity": 4.38, "ionic_permittivity": 2.45, "refractive_index": 2.09, "principal_refractive_indices": [2.093, 2.093, 2.094], "birefringence": 0.001, "reflectance_below_the_gap": 0.125, "electronic_polarisability_Å3_per_formula_unit": 27.1, "static_permittivity_tensor": [[6.79, 0, 0], [0, 6.79, 0], [0, 0, 6.92]], "electronic_permittivity_tensor": [[4.38, 0, 0], [0, 4.38, 0], [0, 0, 4.38]], "born_charges_e": [{"site": "Mg1", "mean": 1.85, "tensor": [[1.85, 0, 0], [0, 1.85, 0], [0, 0, 1.86]]}, {"site": "Mg2", "mean": 1.96, "tensor": [[1.98, 0, 0], [0, 1.94, 0], [0, 0, 1.96]]}, {"site": "Te", "mean": -1.73, "tensor": [[-1.69, 0, 0], [0, -1.69, 0], [0, 0, -1.81]]}, {"site": "Se", "mean": -1.92, "tensor": [[-1.92, 0, 0], [0, -1.93, 0], [0, 0, -1.91]]}, {"site": "S", "mean": -2.06, "tensor": [[-2.09, 0, 0], [0, -2.09, 0], [0, 0, -2.01]]}], "infrared_active_frequencies_cm-1": [52, 66, 111, 114, 190, 250, 264, 275, 277, 324, 345], "permittivity_that_each_adds": [0.0, 0.0, 0.0, 0.0, 0.02, 0.24, 0.45, 0.78, 0.42, 0.5, 0.05], "other_optical_frequencies_cm-1": [112, 307, 326], "highest_polar_longitudinal_frequency_cm-1": 368}, "ground_state": {"method": "r²SCAN+rVV10", "program": "dft", "energy_above_hull_meV_per_atom": 48, "magnetic_order": "none"}, "notes_on_the_results": {"notes": ["Of the 2.45 that the ions add to the mean permittivity, 0.78 comes from the vibration at 275 cm⁻¹ (kinetic energy 76% Mg and 10% S), 0.50 from that at 324 cm⁻¹ (51% Mg and 49% S) and 0.45 from that at 264 cm⁻¹ (74% Mg and 26% Se). The lowest vibration that adds 0.1 or more is at 250 cm⁻¹ (85% Mg and 15% Te), and adds 0.24. The polar vibrations' mean frequency, weighted by what each adds and taken over inverse squares, is 279 cm⁻¹.", "The lowest optical vibration's kinetic energy is 49% Te, 26% Se and 21% Mg, and the highest one's 69% Mg and 29% S."]}, "run_times": {"this_property": ["r²SCAN+rVV10 finite-difference Γ-point phonons with their ground state (8 atoms, 100 k-points): 56 s on 16 vCPUs (AMD EPYC).", "r²SCAN DFPT permittivity and Born charges with their ground state (8 atoms, 100 k-points, further k-points of its own for the field's response): 27 s on 16 vCPUs (AMD EPYC).", "Together these used 22 vCPU-minutes."]}}